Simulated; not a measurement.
{"formula": "NaSi2O4(OH)·H2O", "space_group": "Fdd2", "property": "band gap", "method": {"name": "HSE06, without phonons or spin–orbit coupling, but for the values that name the coupling", "program": "dft"}, "notes": ["HSE06's band edges were sought on its k-mesh, at points where the ground state's bands lie at or near their edges, and where its own levels pointed to a narrower gap. So a place that symmetry doesn't fix is usually taken from those bands, and is only rough.", "Coordinates of k are in the reciprocal axes of the conventional cell."], "values": {"band_gap_eV": 6.98, "gap_type": "indirect, but nearly direct", "valence_top_at": "near k = (0, 0, 0.38)", "conduction_bottom_at": "Γ", "least_direct_gap_eV": 7.0, "least_direct_gap_at": "Γ", "band_gap_with_spin_orbit_eV": 6.98}, "structure": {"cell": {"a": 15.942, "b": 18.212, "c": 7.116}, "sites": [["Na", "16b", 0.1104, 0.0119, 0], ["H", "16b", 0.0038, 0.38, 0.6067], ["H", "16b", 0.0158, 0.3866, 0.389], ["H", "16b", 0.0888, 0.4255, 0.171], ["Si", "16b", 0.0249, 0.1588, 0.5127], ["Si", "16b", 0.1038, 0.2734, 0.7589], ["O", "16b", 0.0086, 0.4153, 0.5056], ["O", "16b", 0.0147, 0.3139, 0.8097], ["O", "16b", 0.0431, 0.3536, 0.1706], ["O", "16b", 0.0785, 0.0862, 0.4553], ["O", "16b", 0.0919, 0.2246, 0.5683], ["O", "16b", 0.1196, 0.4745, 0.1869]], "relaxed_in": "r²SCAN", "starting_structure": "a measured one from the Crystallography Open Database"}, "ground_state": {"method": "r²SCAN", "program": "dft", "energy_above_hull_meV_per_atom": 0, "band_gap_eV": 5.82, "magnetic_order": "none"}, "notes_on_the_results": {"notes": ["Spin–orbit coupling doesn't change the gap in r²SCAN on this structure, and so is taken not to change HSE06's."], "on_the_method": {"known_error": "In our tests on 19 crystals other than halides to which it gave over 6 eV, HSE06 missed the measured gap, mostly an edge of absorption, by 0.65 eV on average, and was usually too narrow."}}, "run_times": {"this_property": ["HSE06 single point with band energies (48 atoms, 12 k-points, bands at 1 k-point): 1.9 min on 16 vCPUs (AMD EPYC).", "r²SCAN+SOC single point with band energies (48 atoms, 24 k-points, with a search for the band edges): 14 min on 16 vCPUs (AMD EPYC).", "Together these used 4.3 vCPU-hours.", "Of these, the runs added for a study of the band edges with spin–orbit coupling used 3.8 vCPU-hours."]}}